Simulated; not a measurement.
{"formula": "Ca2AgIrO6", "space_group": "P1", "property": "magnetic ordering temperature, exchange couplings and magnons", "method": {"name": "r²SCAN linear response, with a classical Monte Carlo", "program": "The DFT code and UppASD 6.0.2", "known_error": "Our tests had too few crystals with such spins to give its error."}, "notes": ["These values belong to the calculated collinear order, which may well not be the real one, and another order would have others.", "The spins are turned slightly, with all the electrons free to relax, and the energy is mapped on E = −Σ J e·e over pairs of unit vectors, so a positive J favours parallel spins.", "The magnons are from linear spin-wave theory without anisotropy.", "The response is on a k-mesh of 96 points, with 212 empty bands and a smearing of 0.05 eV.", "Moments on 4d and 5d elements, here Ir, often shrink when they're turned far, which this model leaves out. Of the insulators on which we first tested this response against measurement, only one had such spins.", "The Curie–Weiss temperature is much rougher than an ordering temperature, and can have the wrong sign where couplings compete.", "A coupling's neighbours are the number of such pairs that an atom of its first site has, on average.", "An element's sites are numbered as they come in the structure.", "The values leave out spin–orbit coupling.", "The remaining notes are on the crystal's structure and ground state.", "The magnetic orders were compared without spin–orbit coupling, which is strong on Ir, and can change which is lowest.", "r²SCAN can choose the wrong magnetic order, or give one to a crystal that really has none."], "caution": "The crystal's structure or ground state is in some doubt; see the notes after the results.", "values": {"neel_temperature_K": 245, "mean_field_temperature_K": 353, "curie_weiss_temperature_K": 85, "model_keeps_the_order": true, "magnon_bandwidth_meV": 346, "fastest_magnon_speed_km_per_s": 26, "slowest_magnon_speed_km_per_s": 8.9, "mean_spins_with_what_they_induce_μB": {"Ag": 0.43, "Ir": 2.28}, "chief_couplings": [{"pair": "Ag–Ir", "distance_Å": 3.83, "neighbours": 2, "spins": "opposed", "J_meV": -18.2}, {"pair": "Ag–Ir", "distance_Å": 3.97, "neighbours": 1, "spins": "opposed", "J_meV": -15.7}, {"pair": "Ag–Ir", "distance_Å": 3.97, "neighbours": 1, "spins": "opposed", "J_meV": -9.5}, {"pair": "Ag–Ir", "distance_Å": 4.12, "neighbours": 1, "spins": "parallel", "J_meV": 5.9}, {"pair": "Ag–Ir", "distance_Å": 4.42, "neighbours": 1, "spins": "parallel", "J_meV": 3.5}, {"pair": "Ir–Ir", "distance_Å": 5.47, "neighbours": 2, "spins": "parallel", "J_meV": 6.6}, {"pair": "Ir–Ir", "distance_Å": 5.55, "neighbours": 2, "spins": "parallel", "J_meV": 6.4}, {"pair": "Ir–Ir", "distance_Å": 7.79, "neighbours": 2, "spins": "parallel", "J_meV": 4.6}, {"pair": "Ir–Ir", "distance_Å": 7.79, "neighbours": 2, "spins": "parallel", "J_meV": 2.7}]}, "structure": {"cell": {"a": 5.47, "b": 5.546, "c": 5.719, "alpha": 61.97, "beta": 61.86, "gamma": 89.99}, "sites": [["Ag", "1a", 0, 0, 0], ["Ca", "1a", 0.2364, 0.6761, 0.5318], ["Ca", "1a", 0.7299, 0.19, 0.5286], ["Ir", "1a", 0.5153, 0.5344, 0.9658], ["O", "1a", 0.2011, 0.336, 0.3859], ["O", "1a", 0.3114, 0.8035, 0.8195], ["O", "1a", 0.3832, 0.3206, 0.8428], ["O", "1a", 0.6303, 0.8058, 0.0465], ["O", "1a", 0.7727, 0.3271, 0.0497], ["O", "1a", 0.8384, 0.7751, 0.5364]], "relaxed_in": "r²SCAN", "starting_structure": "a calculated one from the Alexandria database"}, "ground_state": {"method": "r²SCAN", "program": "dft", "energy_above_hull_meV_per_atom": 57, "magnetic_order": "antiferromagnetic", "kind_of_order_is_decided_in_this_method": false}, "notes_on_the_results": {"notes": ["In this calculation it is an insulator, with a gap of 0.40 eV. That is judged on a k-mesh, between whose points so narrow a gap may close. The moments on O6 (0.16 μB), O1 (0.28 μB) and O5 (0.12 μB) count as induced, and not as spins. Divalent silver is like divalent copper, for which KCuF₃ came out over four times too warm, and it has hardly been tested here.", "All of one atom's couplings add up to: Ag +70.9, Ir +107 meV. In such a sum each counts as positive where it favours this order. The model fades them out between 7 and 14 Å, and each sum is of the faded ones, though the chief couplings are given whole. In the model, parallel spins lie 60 meV per spin above this order, with the structure held.", "In the model this order is stable against every small turn, so no spiral, canting or other order lies lower.", "With the same couplings, quantum spins that all had one S would have mean-field and Curie–Weiss temperatures (S + 1)/S times as large as these classical ones. But the model's moments differ in size, and if the real spins do too, no such factor holds.", "The remaining notes are on the crystal's structure and ground state.", "The crystal's relaxation began in space group R3 with 10 atoms in the primitive cell, and didn't keep that symmetry.", "The magnetic order is undecided, since the states that were compared may fill their orbitals differently.", "Against the structure on which the magnetic orders were first compared, the lowest one's relaxation strains the crystal by up to 5.9% and shifts atoms by up to 0.12 Å.", "Without a U, the gap in r²SCAN of a compound with moments on an open d shell can be several times too narrow."]}, "run_times": {"this_property": ["r²SCAN single point (20 atoms, 60 k-points, spin-polarised, light settings): 14 s on 16 vCPUs (AMD EPYC).", "r²SCAN single point with exchange couplings (20 atoms, 96 k-points, spin-polarised): 11 min on 16 vCPUs (AMD EPYC).", "UppASD, classical Heisenberg Monte Carlo temperature scan with the model's ground state and spin waves (4 spins and 354 couplings per cell, supercells of some thousands of spins): 27 s on 16 vCPUs (AMD EPYC).", "Together these used 3.2 vCPU-hours."]}}